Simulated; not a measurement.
{"title": "A matched pair for the selective deposition of Mo: Mo(NtBu)₂(NMe₂)₂, with AcOH as the inhibitor, on W(110) and on Si₃N₄", "precursor": "Mo(NtBu)₂(NMe₂)₂ [bis(tert-butylimido)bis(dimethylamido)molybdenum]", "inhibitor": "AcOH [acetic acid]", "co-reactant": "H₂ [hydrogen]", "series": ["Selective deposition: each precursor, after AcOH [acetic acid], on two surfaces. The first is bare W(110), and the second is amorphous Si₃N₄ with 4.3 NH₂ and 4.3 NH per nm²", "Selective deposition: Mo(NtBu)₂(NMe₂)₂ [bis(tert-butylimido)bis(dimethylamido)molybdenum], after each inhibitor, on two surfaces. The first is bare W(110), and the second is amorphous Si₃N₄ with 4.3 NH₂ and 4.3 NH per nm²"], "method": "Plane-wave PAW DFT, on periodic slabs. Learned potentials quenched any glass and proposed the poses and paths, and r²SCAN+rVV10 refined the lowest, so it gives the structures, bond lengths and charges. The other functionals' energies are single points on those structures, with hybrids only where the slab has a gap. A lower pose or path may exist, and only a few sorts of first reaction were searched. On a layer those were up to three sorts at what is left of the surface, and one attack on the inhibitor.", "known_errors": "Such calculations failed our test of whether they predict a measured selectivity. A kinetic rule, which we fixed beforehand, turned their energies into a call of growth on one surface, on the other, or with no selectivity. It was right for 22 of 50 published cases (44%), where always saying “no selectivity” is right for 25. Of the 25 selective cases it got 6 and had 3 backwards, and it called 9 of the other 25 selective. Where all the functionals agreed it was right for 19 of 38. On 24 further cases it got 11, as does that same guess. This tests the slabs, the energies and that rule together, and says nothing of any one energy's accuracy. The simpler comparisons of rates that are given here weren't tested themselves, and neither they nor the methods' agreement should be read as a forecast of whether or where a film grows. Each surface is one small, ideal patch, which is taken to stay as it is. A rate is that of the most reactive site that was found, however scarce, so a face with few such sites can seem as reactive as one with many. Steps, grain boundaries, dirt, later reactions, the precursor's decomposition in the gas and the growth of nuclei are left out, so a ratio of first steps' rates isn't a film's selectivity. This method's transition states missed our check against measurements: r²SCAN+rVV10 put 18 of 19, mostly of small molecules on silicon and metals, lower against the gas than experiments do, and was off by 0.38 eV on average (76% of their mean size, or 3.7 decades in a rate at 250 °C), and rev-vdW-DF2 by 0.30 eV (59%). A second check judged r²SCAN+rVV10's mean errors by pass marks that we fixed beforehand. Its measurements are mostly of small molecules, and its desorptions mostly of weakly bound ones, near 200 K. The 55 free-energy barriers to desorption from metals were 22% off, mostly too high, which passes, but is no better than guessing one value for all (rev-vdW-DF2 was 30% off, mostly too low, and misses). Without Au and Ag r²SCAN+rVV10's error is 32%, which would miss. The 31 on bare oxides and graphite were 18% off, which passes (rev-vdW-DF2 was 29% off, and misses). The 20 prefactors of desorption were 1.5 decades off, mostly too high, which only just passes, but is no better than guessing one value for all. The 16 free-energy barriers to a first reaction on metals were 26% off, mostly too low, which misses (rev-vdW-DF2 was 26% off, mostly too low, and misses). The 14 free-energy barriers to a layer's decomposition on metals were 51% off, mostly too high, which misses, and is no better than guessing one value for all (rev-vdW-DF2 was 50% off, and misses). The worst was four times too high, in a perfect layer that left its fragments no free site, and 3 more layers gave no value. The 10 chances that a precursor reacts at a collision were 4.2 decades off, too high in 8, which misses, and is no better than guessing one value for all (rev-vdW-DF2 was 4.0 decades off, too high in 8, and misses). About half of those references are our estimates from the dose that saturates a face, whereas the calculation is for its best site. The 12 chances that H₂ or CH₄ reacts at a collision with a metal were 1.6 decades off, too high in 12, which passes (rev-vdW-DF2 was 1.0 decades off, too high in 10, and passes). The 43 full layers' densities were 27% off, which misses. On metals the outcome was right for 42 of 43 molecules that react on heating, and 18 of 27 that leave whole, which misses. Another 5 of its slowest cases hadn't ended. No rate was checked for a precursor of Mo, Ru or Hf, on a native oxide, or for any precursor on a layer. The Si₃N₄ slab isn't in its lowest form. The values here count from the slab as it was prepared, unless they say otherwise.", "definitions": "Energies are electronic ones, in eV, with no zero-point term. A binding energy, a top and a reaction energy count from the surface and the molecule apart, and are negative where they lie lower. A reaction's top is its highest saddle, or what stands in for one, and its products may lie higher still. Its barrier is that top above the whole molecule's bound state, as it's given. No barrier was searched between that state and the gas or a path's start, so the desorption barrier is taken as the binding's size. A reaction's values are those of the site where its path was followed, and its product may lie lower at another. A table of the fastest reaction's rates takes each method's own fastest at each temperature. But on a layer each reaction's way in from the gas was followed too, and gives the top where it's the harder step. A layer's loss counts from the intact layer, with any co-reactant apart. It's that of one of the better-held molecules, so a weaker one may go sooner, and the last ones later. A method that has no value for it is given r²SCAN+rVV10's in the fates. Those and the uptakes are a freshly dosed layer's, before any co-reactant. A star marks what is bound to the surface, and ·H a molecule or ligand that has taken up a hydrogen.", "rates": {"about": "Rates are by transition-state theory, from each named method's energies on r²SCAN+rVV10's structures, with a value for each temperature. The spread is the range of the methods' logarithms. rev-vdW-DF2 and optB88-vdW are close kin, so their agreement shows little. Gases are ideal, with their translation, rigid rotation, symmetry number and spin. Calculated vibrations are r²SCAN+rVV10's harmonic ones, of the whole molecule and of the surface's light atoms that it engages. A small imaginary one counts as real, and any under 50 cm⁻¹ is raised to that. Estimated vibrations come from a rule of ours, which turns a gas's rigid motions into soft vibrations and is fitted to calculated ones, so their prefactors are only typical ones. On 919 calculated states, most of them outside that fit, it misses the free energy's thermal part by 12% on average (about 13-fold in a rate at 280 °C), and by far more with bulky ligands, so it's shifted to match a like calculated state where there is one. For a bulky precursor that is bonded or reacting on an insulator's layer, that shift instead comes from fits of ours to how tightly its structure is held, made on about 4,000 calculated states. With each face left out in turn, they miss those states' thermal part by 5% on average (about threefold in a rate at 250 °C). They're less sure in the most crowded states, and at a top that is no saddle. On a conductor's layer the same fits are used, and are less sure, since they were made on insulators. They're corrected there by half of their mean miss on the clean face, for that precursor or else for others. Every site is taken to cover 0.2 nm², to match the calculated one, to ignore its neighbours and to trap each molecule that strikes it while it's empty. Desorption follows from that by detailed balance. “At once” marks a constant over kT/h, about 10¹³ s⁻¹, where this theory fails and no spread is given. A reaction's rate is how fast an unreacted site is converted for good, if that were its only reaction. A product can fall back until its by-product leaves, or until a further step uses it up, which is assumed to take a second. Only the time that a site spends unreacted is counted, so a rate can exceed that step's. A layer's group that leaves as a molecule counts as lost only once it's in the gas. An H atom that splits off an arriving molecule on a metal is assumed not to return. The rate includes the wait for a molecule, so it can't exceed the collisions, and methods that all reach that limit may still differ on the barrier. Tunnelling, other conformers and a weakly bound molecule's free gliding are left out, so the spread isn't the whole error. These are single steps on an ideal face, and not rates of growth.", "celsius": [150, 250, 350], "pressures_Pa": {"precursor": 10, "inhibitor": 100, "co-reactant": 100}}, "surfaces": {"W(110)": {"is": "bare W(110)", "work_function_eV": {"r²SCAN+rVV10": 4.99}}, "Si₃N₄": {"is": "amorphous Si₃N₄ with 4.3 NH₂ and 4.3 NH per nm²", "note": "This is one patch of 1.2 nm² of one glass, whose sites differ from each other and from other patches'. Its top has tetrahedra that share an edge, which may be unusually reactive.", "slab's_band_edges_from_the_vacuum_eV": {"r²SCAN+rVV10": {"highest_filled": -4.53, "lowest_empty": -0.76}, "HSE06-D3(BJ)": {"highest_filled": -5.15, "lowest_empty": -0.75}}}}, "precursor_on_the_clean_surfaces": {"W(110)": {"cell": "1.48 nm², 84 atoms before the gas, 3×3 k-points and 510 eV", "whole_molecule": {"held_by": "4 bonds between its N and the face's W and 4 bonds between its Mo and the face's W", "shortest_distances_Å": {"its N to the face's W": 1.96, "its Mo to the face's W": 2.66}, "its_most_stretched_bond": "Mo–N, by 19%", "bader_charge_of_the_bound_molecule_e": -1.73, "binding_energy_eV": {"r²SCAN+rVV10": -5.56, "rev-vdW-DF2": -4.83, "optB88-vdW": -4.79, "spread": "0.77 eV (14%)"}, "vibrations": "calculated", "desorption": {"log10_prefactor_per_second_at_250_C": 24.5, "log10_rate_constant_per_second": {"r²SCAN+rVV10": [-42.0, -29.3, -20.7], "rev-vdW-DF2": [-33.3, -22.2, -14.7], "optB88-vdW": [-32.8, -21.8, -14.4], "spread": [9.2, 7.5, 6.3]}}}, "fastest_reaction_by_r²SCAN+rVV10_at_250_C": {"equation": "Mo(NtBu)₂(NMe₂)₂ → C₁₂H₂₉MoN₄* + H*, by C–H scission", "doubts": ["Some of these results are doubtful; see the notes after them."], "sort": "scission of one of its C–H bonds", "lengths_at_its_top_Å": {"C–H, parting": 1.54}, "bader_charge_of_the_gas's_atoms_at_its_end_e": -2.61, "reaction_energy_eV": {"r²SCAN+rVV10": -6.6, "rev-vdW-DF2": -5.7, "optB88-vdW": -5.53, "spread": "1.07 eV (16%)"}, "vibrations": "calculated and estimated", "log10_prefactor_per_second_at_250_C": 13.1, "notes_on_the_results": {"doubts": ["Its reaction energy is that of a lower form of the product, to which no way was calculated."]}}, "other_reactions": [{"equation": "Mo(NtBu)₂(NMe₂)₂ → Mo(NtBu)₂(NMe₂)* + NMe₂*", "doubts": ["Some of these results are doubtful; see the notes after them."], "r²SCAN+rVV10": {"reaction_energy_eV": -6.08}, "notes_on_the_results": {"doubts": ["One of its bonds parts where no saddle was located, so its saddle is that of another stage.", "Its saddle is very loose, or another motion's."]}}, {"equation": "Mo(NtBu)₂(NMe₂)₂ → Mo(NtBu)(NMe₂)₂* + NtBu*", "doubts": ["Some of these results are doubtful; see the notes after them."], "r²SCAN+rVV10": {"reaction_energy_eV": -6.84}, "notes_on_the_results": {"doubts": ["One of its bonds parts where no saddle was located, so its saddle is that of another stage."]}}]}, "Si₃N₄": {"cell": "2.33 nm², 210 atoms before the gas, 1×1 k-points and 510 eV", "whole_molecule": {"held_by": "no bond or hydrogen bond, going by distances", "shortest_distances_Å": {"its Mo to the face's H": 3.03}, "bader_charge_of_the_bound_molecule_e": -0.01, "binding_energy_eV": {"r²SCAN+rVV10": -1.11, "rev-vdW-DF2": -0.93, "optB88-vdW": -1.3, "HSE06-D3(BJ)": -1.22, "ωB97M-V": -1.21, "spread": "0.37 eV (33%)"}, "vibrations": "calculated", "desorption": {"log10_prefactor_per_second_at_250_C": 19.0, "log10_rate_constant_per_second": {"r²SCAN+rVV10": [7.0, 9.3, 10.9], "rev-vdW-DF2": [9.2, 11.1, 12.3], "optB88-vdW": [4.8, 7.5, 9.3], "HSE06-D3(BJ)": [5.7, 8.3, 10.0], "ωB97M-V": [5.8, 8.4, 10.0], "spread": [4.4, 3.6, 3.0]}}}, "fastest_reaction_by_r²SCAN+rVV10_at_250_C": {"equation": "N–H* + Mo(NtBu)₂(NMe₂)₂ → N–Mo(NtBu)₂(NMe₂)* + HNMe₂", "sort": "exchange of its NMe₂ with the face's N–H", "lengths_at_its_top_Å": {"N–H, parting": 1.27, "H–N, forming": 1.35, "Mo–N, forming": 2.37}, "reaction_energy_with_the_by_product_in_the_gas_eV": {"r²SCAN+rVV10": -0.75, "rev-vdW-DF2": -0.62, "optB88-vdW": -0.9, "HSE06-D3(BJ)": -1.0, "ωB97M-V": -0.89, "spread": "0.38 eV (51%)"}, "desorption_barrier_of_the_by_product_eV": "The products lie under 0.1 eV higher apart than where the path ended, which may be a strained state.", "vibrations": "calculated", "log10_prefactor_per_second_at_250_C": 10.0}, "other_reactions": [{"equation": "Mo(NtBu)₂(NMe₂)₂ → MoC₁₂H₃₀N₄*, with new covalent bonds, with further changes of bonds", "doubts": ["Some of these results are doubtful; see the notes after them."], "r²SCAN+rVV10": {"reaction_energy_eV": -1.83}, "notes_on_the_results": {"doubts": ["Bonds other than its own changed too, and the energies include that.", "Its reaction energy is that of a lower form of the product, to which no way was calculated."]}}, {"equation": "N–H* + Mo(NtBu)₂(NMe₂)₂ → N–Mo(NtBu)(NHtBu)(NMe₂)₂*", "r²SCAN+rVV10": {"reaction_energy_eV": -0.72}, "notes_on_the_results": {"doubts": ["At 250 °C its product mostly falls back.", "A path with a saddle 0.32 eV lower was passed over, for its poorer product or its other stages."]}}]}}, "inhibitor_on_the_clean_surfaces": {"W(110)": {"doubts": ["Some of these results are doubtful; see the notes after them."], "whole_molecule": {"held_by": "1 bond between its C and the face's W and 3 bonds between its O and the face's W", "shortest_distances_Å": {"its C to the face's W": 2.2, "its O to the face's W": 2.11}, "its_most_stretched_bond": "C–O, by 21%", "bader_charge_of_the_bound_molecule_e": -1.06, "binding_energy_eV": {"r²SCAN+rVV10": -2.12, "rev-vdW-DF2": -1.82, "optB88-vdW": -1.83, "spread": "0.30 eV (14%)"}, "vibrations": "calculated", "desorption": {"log10_prefactor_per_second_at_250_C": 18.9, "log10_rate_constant_per_second": {"r²SCAN+rVV10": [-5.9, -1.2, 2.0], "rev-vdW-DF2": [-2.4, 1.7, 4.5], "optB88-vdW": [-2.5, 1.6, 4.4], "spread": [3.5, 2.9, 2.5]}}}, "fastest_reaction_by_r²SCAN+rVV10_at_250_C": {"equation": "AcOH → OAc* + H*, by O–H scission", "sort": "scission of its O–H bond", "lengths_at_its_top_Å": {"O–H, parting": 1.28}, "bader_charge_of_the_gas's_atoms_at_its_end_e": -1.18, "vibrations": "calculated and estimated", "log10_prefactor_per_second_at_250_C": 15.1}, "other_reactions": [{"equation": "AcOH → C₂H₃O₂* + H*, by C–H scission", "doubts": ["Some of these results are doubtful; see the notes after them."], "notes_on_the_results": {"doubts": ["Its reaction energy is that of a lower form of the product, to which no way was calculated."]}}], "notes_on_the_results": {"doubts": ["The bound molecule has a bond far longer than in the gas (C–O, by 21%), so it's only loosely called whole."]}}, "Si₃N₄": {"cell": "1.16 nm², 105 atoms before the gas, 1×1 k-points and 540 eV", "whole_molecule": {"held_by": "1 hydrogen bond between its H and the face's N and 2 hydrogen bonds between its O and the face's H", "shortest_distances_Å": {"its H to the face's N": 1.56, "its O to the face's H": 1.89}, "its_most_stretched_bond": "O–H, by 8%", "bader_charge_of_the_bound_molecule_e": -0.1, "binding_energy_eV": {"r²SCAN+rVV10": -1.02, "rev-vdW-DF2": -0.93, "optB88-vdW": -1.04, "HSE06-D3(BJ)": -1.05, "ωB97M-V": -0.95, "spread": "0.12 eV (12%)"}, "vibrations": "calculated", "desorption": {"log10_prefactor_per_second_at_250_C": 18.2, "log10_rate_constant_per_second": {"r²SCAN+rVV10": [6.9, 9.0, 10.5], "rev-vdW-DF2": [7.9, 9.9, 11.2], "optB88-vdW": [6.6, 8.9, 10.3], "HSE06-D3(BJ)": [6.5, 8.8, 10.3], "ωB97M-V": [7.8, 9.8, 11.1], "spread": [1.4, 1.1, 0.9]}}}, "fastest_reaction_by_r²SCAN+rVV10_at_250_C": {"equation": "NH₂* + AcOH → OAc* + NH₃", "doubts": ["Some of these results are doubtful; see the notes after them."], "sort": "condensation of its O–H with the face's N–H group", "lengths_at_its_top_Å": {"O–H, parting": 1.55, "H–N, forming": 1.07, "Si–O, forming": 2.17}, "reaction_energy_with_the_by_product_in_the_gas_eV": {"r²SCAN+rVV10": -0.68, "rev-vdW-DF2": -0.58, "optB88-vdW": -0.68, "HSE06-D3(BJ)": -0.63, "ωB97M-V": -0.69, "spread": "0.11 eV (16%)"}, "desorption_barrier_of_the_by_product_eV": {"r²SCAN+rVV10": 0.33, "rev-vdW-DF2": 0.28, "optB88-vdW": 0.34, "HSE06-D3(BJ)": 0.29, "ωB97M-V": 0.34, "spread": "0.06 eV (18%)"}, "vibrations": "calculated and estimated", "log10_prefactor_per_second_at_250_C": 13.3, "notes_on_the_results": {"doubts": ["Its top has no imaginary vibration among the atoms that were moved, so it's very flat, or needs more of the face to move."]}}, "other_reactions": [{"equation": "AcOH → OAc* + H*, by O–H scission, opening one of the face's Si–N bonds", "notes_on_the_results": {"doubts": ["At 250 °C its product mostly falls back."]}}]}}, "inhibitor_layers": {"W(110)": {"molecules_in_the_cell": 11, "molecules_per_nm2": 7.4, "height_Å": 4.7, "bonds_to_the_face": {"O–W": {"for_each_molecule": 1.9, "mean_Å": 2.08}}, "share_of_the_face_hidden_from_above": 0.98, "widest_opening_from_above_Å": 0.5, "widest_opening_with_one_missing_Å": 0.9, "energy_of_adding_the_first_eV": {"r²SCAN+rVV10": -2.27, "rev-vdW-DF2": -2.1, "optB88-vdW": -2.2, "spread": "0.17 eV (7%)"}, "loss_by_heat": {"equation": "C₂H₃O₂* → C₂H₃O* + O*", "doubts": ["An acid's layer on a metal may also decompose by C–H scission, which wasn't searched, and so may go far sooner than this.", "Some of these results are doubtful; see the notes after them."], "reaction_energy_eV": {"r²SCAN+rVV10": 2.0, "rev-vdW-DF2": 1.94, "optB88-vdW": 1.96, "spread": "0.06 eV (3%)"}, "vibrations": "calculated and estimated", "log10_rate_of_crossing_its_top_per_molecule_per_second": {"r²SCAN+rVV10": [-12.4, -7.5, -4.1], "rev-vdW-DF2": [-11.5, -6.8, -3.5], "optB88-vdW": [-12.0, -7.2, -3.9], "spread": [0.9, 0.7, 0.6]}, "notes_on_the_results": {"doubts": ["By r²SCAN+rVV10 at 250 °C its product mostly falls back, so its rate of crossing is an upper limit on its decomposing by this path.", "In C₂H₃O₂* → C₂H₃O* + O* nothing was followed to the gas. Its products lie where the path ended, which may be far above their lowest places. So the molecule may decompose nearly as fast as it crosses that top.", "The layer is crowded, in that its weakest molecule gains 1.5 eV less than a lone one in r²SCAN+rVV10. Any one molecule's loss can relieve that, so a fast loss may only thin the layer."]}}, "loss_by_H₂": {"equation": "C₂H₃O₂* + H₂ → AcOH + H*", "doubts": ["Some of these results are doubtful; see the notes after them."], "reaction_energy_with_the_by_product_in_the_gas_eV": {"r²SCAN+rVV10": 1.76, "rev-vdW-DF2": 1.6, "optB88-vdW": 1.8, "spread": "0.20 eV (11%)"}, "vibrations": "calculated", "log10_rate_per_molecule_per_second": {"r²SCAN+rVV10": [-16.1, -12.2, -9.5], "rev-vdW-DF2": [-16.7, -12.7, -10.0], "optB88-vdW": [-17.1, -13.0, -10.2], "spread": [1.0, 0.8, 0.7]}, "notes_on_the_results": {"doubts": ["The layer is crowded, in that its weakest molecule gains 1.5 eV less than a lone one in r²SCAN+rVV10. Any one molecule's loss can relieve that, so a fast loss may only thin the layer."]}}}, "Si₃N₄": {"form": "a layer of C₂H₃O₂ from AcOH, held by O–Si bonds, in place of some of the face's NH₂ (AcOH + NH₂* → C₂H₃O₂* + NH₃)", "molecules_in_the_cell": 5, "molecules_per_nm2": 4.3, "height_Å": 2.9, "bonds_to_the_face": {"O–Si": {"for_each_molecule": 1.0, "mean_Å": 1.67}}, "hydrogen_bonds": {"the face's N–H to its O": {"for_each_molecule": 0.6, "mean_Å": 2.16}}, "share_of_the_face_hidden_from_above": 0.73, "widest_opening_from_above_Å": 3.4, "widest_opening_with_one_missing_Å": 3.4, "face's_protons_left_in_the_cell": {"N–H": 5}, "energy_of_adding_the_first_eV": {"r²SCAN+rVV10": -0.74, "rev-vdW-DF2": -0.68, "optB88-vdW": -0.79, "HSE06-D3(BJ)": -0.7, "ωB97M-V": -0.77, "spread": "0.11 eV (15%)"}, "loss_by_heat": {"equation": "C₂H₃O₂* + H* → AcOH", "doubts": ["Some of these results are doubtful; see the notes after them."], "note": "In r²SCAN+rVV10 its top is crossed far faster than this, and the rate is set by the escape of what leaves.", "reaction_energy_with_the_by_product_adsorbed_eV": {"r²SCAN+rVV10": 1.95, "rev-vdW-DF2": 1.85, "optB88-vdW": 1.94, "HSE06-D3(BJ)": 1.97, "ωB97M-V": 2.05, "spread": "0.20 eV (10%)"}, "reaction_energy_with_the_by_product_in_the_gas_eV": {"r²SCAN+rVV10": 4.13, "rev-vdW-DF2": 3.84, "optB88-vdW": 4.05, "HSE06-D3(BJ)": 4.16, "ωB97M-V": 4.24, "spread": "0.40 eV (10%)"}, "vibrations": "calculated", "log10_rate_per_molecule_per_second": {"r²SCAN+rVV10": [-30.1, -20.9, -14.6], "rev-vdW-DF2": [-26.7, -18.1, -12.3], "optB88-vdW": [-29.2, -20.1, -14.0], "HSE06-D3(BJ)": [-30.4, -21.1, -14.9], "ωB97M-V": [-31.4, -21.9, -15.5], "spread": [4.7, 3.8, 3.2]}, "notes_on_the_results": {"doubts": ["One of its bonds parts where no saddle was located, so its saddle is that of another stage.", "Its saddle is very loose, or another motion's.", "The layer is crowded, in that its weakest molecule gains 0.3 eV less than a lone one in r²SCAN+rVV10. Any one molecule's loss can relieve that, so a fast loss may only thin the layer."]}}, "loss_by_H₂": {"equation": "C₂H₃O₂* + H₂ → AcOH + H*", "doubts": ["Some of these results are doubtful; see the notes after them."], "reaction_energy_with_the_by_product_in_the_gas_eV": {"r²SCAN+rVV10": 1.1, "rev-vdW-DF2": 0.97, "optB88-vdW": 1.14, "HSE06-D3(BJ)": 0.94}, "vibrations": "calculated", "log10_rate_per_molecule_per_second": {"r²SCAN+rVV10": [-20.7, -16.2, -13.2], "rev-vdW-DF2": [-20.1, -15.8, -12.8], "optB88-vdW": [-21.0, -16.5, -13.4], "HSE06-D3(BJ)": [-20.8, -16.4, -13.3], "ωB97M-V": [-23.3, -18.3, -15.0], "spread": [3.2, 2.5, 2.2]}, "notes_on_the_results": {"doubts": ["The layer is crowded, in that its weakest molecule gains 0.3 eV less than a lone one in r²SCAN+rVV10. Any one molecule's loss can relieve that, so a fast loss may only thin the layer."]}}}}, "precursor_on_a_full_layer": {"W(110)": {"cell": "1.48 nm², with 161 atoms in the slab and its layer, 2×2 k-points and a cutoff of 540 eV", "not_searched": ["The clean face's reaction Mo(NtBu)₂(NMe₂)₂ → C₁₂H₂₉MoN₄* + H*, by C–H scission wasn't searched here."], "whole_molecule": {"held_by": "no bond or hydrogen bond, going by distances", "shortest_distances_Å": {"its H to an inhibitor's H": 2.27}, "height_of_its_Mo_above_the_undisturbed_layer's_highest_heavy_atom_Å": 4.7, "bader_charge_of_the_bound_molecule_e": 0.01, "binding_energy_eV": {"r²SCAN+rVV10": -0.69, "rev-vdW-DF2": -0.57, "optB88-vdW": -0.9, "spread": "0.33 eV (48%)"}, "vibrations": "estimated", "desorption": {"log10_rate_constant_per_second": {"r²SCAN+rVV10": [12.8, "at once", "at once"], "rev-vdW-DF2": ["at once", "at once", "at once"], "optB88-vdW": [10.3, 12.2, "at once"]}}}}, "Si₃N₄": {"cell": "1.16 nm², with 125 atoms in the slab and its layer, 1×1 k-points and a cutoff of 540 eV", "doubts": ["Some of these results are doubtful; see the notes after them."], "not_searched": ["The clean face's reaction N–H* + Mo(NtBu)₂(NMe₂)₂ → N–Mo(NtBu)(NHtBu)(NMe₂)₂* wasn't searched here.", "The clean face's reaction Mo(NtBu)₂(NMe₂)₂ → MoC₁₂H₃₀N₄*, with new covalent bonds, with further changes of bonds wasn't searched here."], "whole_molecule": {"held_by": "no bond or hydrogen bond, going by distances", "shortest_distances_Å": {"its N to an inhibitor's C": 2.94}, "height_of_its_Mo_above_the_undisturbed_layer's_highest_heavy_atom_Å": 1.8, "bader_charge_of_the_bound_molecule_e": 0.05, "binding_energy_eV": {"r²SCAN+rVV10": -0.95, "rev-vdW-DF2": -0.81, "optB88-vdW": -1.27, "HSE06-D3(BJ)": -0.98, "ωB97M-V": -1.07, "spread": "0.46 eV (48%)"}, "vibrations": "estimated", "desorption": {"log10_prefactor_per_second_at_250_C": 19.7, "log10_rate_constant_per_second": {"r²SCAN+rVV10": [9.7, 11.7, 12.9], "rev-vdW-DF2": [11.4, 13.0, "at once"], "optB88-vdW": [5.9, 8.5, 10.3], "HSE06-D3(BJ)": [9.4, 11.4, 12.7], "ωB97M-V": [8.3, 10.5, 11.9], "spread": [5.5, 4.5, null]}}}, "fastest_reaction_by_r²SCAN+rVV10_at_250_C": {"equation": "N–H* + Mo(NtBu)₂(NMe₂)₂ → N–Mo(NtBu)₂(NMe₂)* + HNMe₂", "doubts": ["Some of these results are doubtful; see the notes after them."], "sort": "exchange of its NMe₂ with the face's N–H", "lengths_at_its_top_Å": {"N–H, parting": 1.86, "H–N, forming": 1.04, "Mo–N, forming": 2.93}, "reaction_energy_with_the_by_product_in_the_gas_eV": {"r²SCAN+rVV10": 0.27, "rev-vdW-DF2": 0.56, "optB88-vdW": 0.1, "HSE06-D3(BJ)": 0.28, "ωB97M-V": 0.03, "spread": "0.53 eV (196%)"}, "desorption_barrier_of_the_by_product_eV": "The products lie under 0.1 eV higher apart than where the path ended, which may be a strained state.", "vibrations": "estimated", "log10_prefactor_per_second_at_250_C": 8.5, "notes_on_the_results": {"doubts": ["Its saddle wasn't followed down to the reactants and the products."]}}, "other_reactions": [{"equation": "[C₂H₃O₂]* + Mo(NtBu)₂(NMe₂)₂ → NMe₂* + [C₂H₃O₂]Mo(NtBu)₂(NMe₂), where the inhibitor's group is in square brackets", "doubts": ["Some of these results are doubtful; see the notes after them."], "r²SCAN+rVV10": {"reaction_energy_with_the_by_product_in_the_gas_eV": -0.02}, "notes_on_the_results": {"doubts": ["Its saddle wasn't followed down to the reactants and the products.", "Its product is a lower form that another search met, perhaps at another place, and no path to that form was searched.", "Other bonds changed too, or an inhibitor was pushed up, and the energies include that."]}}], "notes_on_the_results": {"doubts": ["The bound precursor comes within 2.7 Å of its periodic image, so its energy includes that contact."]}}}, "precursor_on_a_layer_with_one_molecule_missing": {"W(110)": {"cell": "1.48 nm², with 154 atoms in the slab and its layer, 2×2 k-points and a cutoff of 540 eV", "not_searched": ["The clean face's reaction Mo(NtBu)₂(NMe₂)₂ → C₁₂H₂₉MoN₄* + H*, by C–H scission wasn't searched here."], "whole_molecule": {"held_by": "no bond or hydrogen bond, going by distances", "shortest_distances_Å": {"its H to an inhibitor's H": 2.34}, "height_of_its_Mo_above_the_undisturbed_layer's_highest_heavy_atom_Å": 4.7, "bader_charge_of_the_bound_molecule_e": 0.0, "binding_energy_eV": {"r²SCAN+rVV10": -0.61, "rev-vdW-DF2": -0.5, "optB88-vdW": -0.82, "spread": "0.32 eV (52%)"}, "vibrations": "estimated", "desorption": {"log10_rate_constant_per_second": {"r²SCAN+rVV10": ["at once", "at once", "at once"], "rev-vdW-DF2": ["at once", "at once", "at once"], "optB88-vdW": [11.3, 12.9, "at once"]}}}}, "Si₃N₄": {"cell": "1.16 nm², with 121 atoms in the slab and its layer, 1×1 k-points and a cutoff of 540 eV", "not_searched": ["The clean face's reaction N–H* + Mo(NtBu)₂(NMe₂)₂ → N–Mo(NtBu)(NHtBu)(NMe₂)₂* wasn't searched here.", "The clean face's reaction Mo(NtBu)₂(NMe₂)₂ → MoC₁₂H₃₀N₄*, with new covalent bonds, with further changes of bonds wasn't searched here."], "whole_molecule": {"held_by": "no bond or hydrogen bond, going by distances", "shortest_distances_Å": {"its N to an inhibitor's H": 2.45}, "height_of_its_Mo_above_the_undisturbed_layer's_highest_heavy_atom_Å": 2.1, "bader_charge_of_the_bound_molecule_e": 0.04, "binding_energy_eV": {"rev-vdW-DF2": -0.84, "optB88-vdW": -1.27, "HSE06-D3(BJ)": -1.03, "ωB97M-V": -1.11}, "vibrations": "estimated", "desorption": {"log10_prefactor_per_second_at_250_C": 19.7, "log10_rate_constant_per_second": {"r²SCAN+rVV10": [9.3, 11.3, 12.6], "rev-vdW-DF2": [11.1, 12.7, "at once"], "optB88-vdW": [5.9, 8.6, 10.3], "HSE06-D3(BJ)": [8.8, 10.9, 12.3], "ωB97M-V": [7.8, 10.1, 11.6], "spread": [5.2, 4.1, null]}}}, "other_reactions": [{"equation": "[C₂H₃O₂]* + Mo(NtBu)₂(NMe₂)₂ → NMe₂* + [C₂H₃O₂]Mo(NtBu)₂(NMe₂), where the inhibitor's group is in square brackets", "doubts": ["Some of these results are doubtful; see the notes after them."], "r²SCAN+rVV10": {"reaction_energy_with_the_by_product_in_the_gas_eV": -0.32}, "notes_on_the_results": {"doubts": ["Its saddle wasn't followed down to the reactants and the products."]}}]}}, "comparison": {"about": "These are calculated steps on ideal slabs, and no forecast of whether or where a film grows, even where the methods agree. A rule that we built on such steps called 22 of 50 published cases of selective deposition rightly (44%), where always saying “no selectivity” gets 25. What follows comes from the same states as the rates above. The precursor's uptake is how often an empty site gains it for at least a second. Where the bound molecule stays that long, every collision is assumed to count, less any that a calculated saddle before that state turns back. Otherwise it's the collisions times the chance of its likeliest reaction that leaves its central atom there. It has a range where a product can fall back or carry that atom off, or where the whole molecule, if it ignored its neighbours, would fill most sites but leaves within a second, as the further step that uses that state up takes a second or no time. Where r²SCAN+rVV10 has a by-product leave within that second, its calculated exit is the further step, and gives no range. By our own criterion the inhibitor stays where a lone molecule takes the layer's form within 100 s at 100 Pa, and then can't return to the gas within a second. A form that loses an H to a metal, or an acidic one to a bare metallic nitride's N or a metal's adsorbed O (whose hop to the metal is assumed), stays instead unless it's over 0.2 eV uphill in free energy, with that H adsorbed or gone as H₂ at 0.1 Pa, and always where we lack the H's energy. The layer is then taken to be complete, unless heat removes one of its molecules, or takes one over the top of a scission on a metal (other than a β hydrogen's), within a second, which may only thin it, and the precursor then has no rate. Nor has it where a form that wouldn't last crosses such a top, or loses one of two fragments other than H, sooner than it returns to the gas. Otherwise, where no form stays the surface is taken to be clean, though a few molecules may still break there, and where only another form does, whose layer wasn't calculated, the precursor has no rate. A layer is full by our own cut-off on what a further molecule gains, and a missing molecule's site is as it was before the inhibitor came. Further bonds, cross-links and reactions of a molecule's leftover ligands are left out, and only a few sorts of loss were searched. A form that has given off a by-product is assumed not to return, though on a hydroxylated oxide it might, by taking a neighbouring OH's proton.", "the_inhibitor's_fate": {"W(110)": {"note": "These leave out a possible way of decomposing, which wasn't searched.", "r²SCAN+rVV10": ["stays", "stays", "stays"], "rev-vdW-DF2": ["stays", "stays", "stays but may not fill its layer"], "optB88-vdW": ["stays", "stays", "stays"]}, "Si₃N₄": {"r²SCAN+rVV10": ["stays", "stays", "stays"], "rev-vdW-DF2": ["stays", "stays", "stays"], "optB88-vdW": ["stays", "stays", "stays"], "HSE06-D3(BJ)": ["stays", "stays", "stays"], "ωB97M-V": ["stays", "stays", "stays"]}}, "log10_of_the_precursor's_uptake_on_W(110)_over_that_on_Si₃N₄": {"without the inhibitor": {"r²SCAN+rVV10": [5.5, 6.0], "rev-vdW-DF2": [6.9, 7.3, 7.6], "optB88-vdW": [2.8, 4.0, 4.8]}}, "at_250_C": {"the inhibitor": "By r²SCAN+rVV10, on W(110) the inhibitor stays, and on Si₃N₄ it stays. On W(110) the layer may decompose far sooner than calculated, by a scission that wasn't searched.", "without the inhibitor": "By r²SCAN+rVV10, on W(110) the precursor binds by 5.6 eV and stays, and is assumed to be taken up at every collision, which is an upper limit, as any barrier on its way in is left out. On Si₃N₄ the precursor is taken up by reacting (N–H* + Mo(NtBu)₂(NMe₂)₂ → N–Mo(NtBu)₂(NMe₂)* + HNMe₂), at about 10^-1 s⁻¹. Its calculated uptake is at least tenfold faster on W(110) by all 3 methods. It's over 1 s⁻¹ on both by optB88-vdW."}}}